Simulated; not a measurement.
{"material": "amorphous SiO₂/largely crystalline HfO₂ with an oxide layer of 50% Ti and 50% U", "family": "dipole layers between amorphous silica and largely crystalline hafnia", "design": {"dopant": "U", "codopant": "Ti", "share": 50}, "added_cations_1e14_per_cm2": {"Ti": 3.63, "U": 3.63}, "method": "Learned potentials made this structure. NEP89 quenched the two films, and PET-MAD relaxed them, and then, with every mass set to 25 u, melted the middle of the stack at 5000 K, held it at 3200 K for 4.5 ps, cooled it to 1400 K in 9 ps and then to 100 K, and relaxed it. r²SCAN at 500 eV (PAW, Γ point, dipole correction) then relaxed it for up to 12 steps, towards 0.12 eV/Å. Atoms tagged 0 stayed where the potentials put them, and those tagged 2 moved as one body. The undoped stacks' and crystalline oxides' values were calculated beforehand in the DFT code, with the same PAW files. A threshold shift is the vacuum step of a blank, which is the same stack with a layer of HfO₂, less this stack's.", "check_against_measurements": "This method missed its check: for six elements, differences between mean shifts were 0.32 V off, where 0.25 was allowed and predicting no change gives 0.44. That supports a large change's direction, and not its size. The other quantities are unchecked. Measured with Ti alone, in other stacks: about +0.25 V for 1 nm of its oxide (Maeng et al., Applied Physics Letters 96, 082905, 2010). No measured shift was compared for U.", "limits": "There is no silicon channel, gate metal or fixed charge, and the layer was put at the interface by hand. The potentials have no explicit long-range electrostatics. PET-MAD's energies favour large dipoles more than r²SCAN's do, so it probably exaggerates differences between layers. The slab's free faces can set its gap. The melt's height is fixed by an assumed volume for each oxide, which the added thickness mostly repeats.", "note": "This is one small glass. Its step scatters from glass to glass by 0.6 to 1.2 V, depending on the layer, so only the mean of many is a prediction. A state's shares are as the DFT code divides it among the atoms, and another division would give other shares.", "zero_of_the_shifts": "The blank only adds HfO₂ to HfO₂, which should shift nothing, yet its vacuum step lies 0.26 ± 0.05 V from that of the stack with no layer, for an unknown cause. So the zero of these shifts is unsure by about that much, and those from the blank were mostly more negative than the measured ones. This layer's mean shift is negative from the blank and positive from the stack with no layer, so the calculation doesn't show which way it moves a threshold.", "threshold_shift_of_all_cells_V": {"mean": -0.193, "standard_error": 0.068, "cells": 116, "mean_from_the_stack_with_no_layer": 0.072}, "r2SCAN": {"vacuum_step_hafnia_less_silica_eV": -1.596, "slab_gap_eV": 1.883, "highest_filled_state_shares": {"Si": 0.0, "O": 0.94, "Hf": 0.06, "Ti": 0.0, "U": 0.0}, "lowest_empty_state_shares": {"Si": 0.0, "O": 0.09, "Hf": 0.0, "Ti": 0.0, "U": 0.9}, "threshold_shift_V": -0.486, "largest_force_left_eV_per_angstrom": 0.086, "dopants": {"Ti": {"effective_coordination_number": 4.12, "oxygen_bond_angstrom": 1.854, "share_of_its_oxygens_on_Si": 0.33, "share_of_its_oxygens_on_Hf": 0.5}, "U": {"effective_coordination_number": 4.43, "oxygen_bond_angstrom": 1.994, "share_of_its_oxygens_on_Si": 0.21, "share_of_its_oxygens_on_Hf": 0.37}}, "Si_O_Si_bridges": 41, "oxygens_on_one_Si": 14, "O_O_bonds": 0}, "structure_from_the_learned_potentials": {"cell_angstrom": [10.5, 10.5, 30.0], "elements": "Si Si Si O O Si O Si O O O O O Si O Si O Si O O O Si O O Si O O O O O Si Si Si O Si Si O Si O O O O Si O Si O O O O O Si Si O O O Si Si O O O Si O O Si O O O O O O O O Hf O O O Hf O O O O O O O O O O O Hf Hf O O O O Hf O Hf Hf Hf Hf Hf O O O O Hf O Hf O Hf Hf O O O O Hf O O Hf O Hf Hf Hf O O Hf Hf O Hf Hf O O O O Hf O O O O O O O O O O O O Ti U O O O O O O Ti O O O O U U O O O U O Ti O O Ti O", "tags": "1000001001111010101000100000111111001100000110100011111111101111011010001222122122122221111112211121212112121222112111222112211122122121112212211111111111111111111111111111", "positions_angstrom": [[6.314, 7.318, 13.647], [4.351, 6.326, 8.996], [2.448, 8.462, 8.148], [2.838, 4.144, 6.307], [7.627, 9.33, 5.45], [5.653, 1.527, 7.897], [4.891, 0.971, 9.235], [7.677, 0.293, 6.144], [6.146, 0.677, 6.578], [3.225, 5.295, 12.888], [9.244, 7.353, 12.34], [3.995, 6.312, 10.568], [8.765, 1.118, 17.304], [7.079, 5.138, 6.25], [7.726, 9.9, 11.429], [1.261, 4.443, 6.557], [2.324, 4.391, 10.46], [0.442, 7.311, 6.498], [5.094, 9.526, 10.812], [1.574, 8.473, 6.764], [0.241, 3.421, 5.756], [9.214, 2.897, 6.072], [5.169, 3.713, 14.018], [8.537, 1.519, 5.413], [8.112, 7.9, 6.08], [5.745, 7.101, 8.838], [7.882, 7.853, 7.701], [10.353, 6.924, 7.949], [10.375, 3.818, 10.586], [2.549, 5.788, 15.648], [0.063, 7.613, 9.405], [9.162, 10.098, 10.679], [8.186, 6.282, 11.73], [0.435, 6.249, 10.202], [7.291, 6.694, 8.69], [4.309, 4.074, 6.986], [5.817, 0.918, 12.587], [6.175, 9.958, 11.98], [3.362, 9.729, 8.495], [4.557, 2.524, 7.298], [8.149, 4.062, 5.688], [8.451, 0.153, 7.562], [8.473, 1.536, 8.43], [9.46, 8.698, 9.867], [3.968, 10.313, 9.924], [7.405, 5.312, 7.842], [1.431, 8.462, 9.397], [3.285, 7.091, 8.062], [7.002, 2.208, 8.5], [9.685, 7.836, 5.645], [4.077, 1.19, 19.885], [10.224, 4.22, 12.161], [8.025, 6.444, 10.11], [4.726, 3.834, 11.31], [0.21, 2.936, 12.988], [1.07, 2.029, 14.023], [1.504, 10.137, 12.076], [9.063, 0.967, 9.81], [1.708, 0.74, 13.276], [4.376, 4.826, 8.42], [3.558, 4.943, 11.338], [4.87, 2.543, 19.32], [10.469, 10.388, 11.582], [0.912, 4.735, 9.76], [0.984, 4.418, 8.177], [2.682, 10.49, 10.95], [6.672, 2.486, 16.373], [9.368, 2.627, 7.67], [4.377, 4.015, 16.916], [7.318, 6.586, 5.515], [1.026, 5.926, 5.92], [5.529, 4.662, 6.06], [1.742, 9.827, 20.522], [3.998, 6.353, 22.764], [6.485, 1.106, 24.523], [3.998, 9.852, 22.766], [6.712, 3.044, 20.413], [6.528, 6.353, 22.566], [1.28, 6.349, 22.588], [7.258, 8.31, 16.877], [6.484, 4.604, 24.521], [3.686, 1.099, 24.584], [0.247, 6.38, 19.022], [8.925, 8.1, 24.587], [1.24, 4.599, 24.544], [6.485, 8.109, 24.516], [9.254, 2.846, 22.772], [2.111, 8.406, 17.166], [6.758, 9.661, 20.474], [1.258, 6.693, 16.964], [9.727, 5.233, 16.975], [0.088, 4.611, 20.877], [7.918, 4.682, 20.703], [6.527, 9.86, 22.562], [2.537, 6.35, 24.167], [7.666, 7.274, 14.546], [1.675, 6.42, 20.467], [9.325, 4.73, 19.158], [10.372, 1.098, 23.067], [9.448, 0.942, 19.282], [7.778, 9.851, 24.151], [2.678, 8.116, 20.49], [1.282, 9.851, 22.586], [2.728, 1.405, 20.789], [2.406, 3.048, 18.532], [2.536, 2.848, 24.167], [0.207, 8.101, 20.98], [10.369, 4.597, 23.069], [5.49, 8.061, 20.834], [7.778, 6.35, 24.154], [2.537, 9.85, 24.168], [9.254, 9.848, 22.77], [3.346, 10.454, 19.043], [0.175, 1.169, 20.943], [6.529, 2.849, 22.564], [1.314, 2.952, 20.407], [2.209, 2.844, 14.862], [7.97, 7.973, 20.766], [7.777, 2.847, 24.153], [3.685, 8.1, 24.583], [5.116, 4.602, 23.048], [3.869, 4.551, 19.06], [6.638, 6.363, 20.384], [1.282, 2.844, 22.585], [4.0, 2.851, 22.768], [9.481, 8.137, 19.363], [2.992, 2.396, 16.672], [2.639, 4.571, 20.693], [5.115, 8.104, 23.045], [5.117, 1.102, 23.047], [8.156, 6.477, 18.772], [1.241, 8.101, 24.544], [8.924, 4.597, 24.585], [7.207, 0.174, 15.189], [10.37, 8.1, 23.069], [7.576, 3.543, 18.536], [10.233, 2.864, 19.004], [1.974, 0.665, 16.658], [1.241, 1.102, 24.544], [8.927, 1.096, 24.586], [8.287, 9.752, 19.076], [9.255, 6.35, 22.775], [3.684, 4.602, 24.582], [7.312, 2.675, 11.204], [5.814, 10.022, 18.634], [10.378, 1.595, 15.085], [6.677, 6.377, 12.341], [3.87, 5.276, 14.569], [8.499, 2.117, 15.673], [4.475, 1.111, 16.829], [7.075, 5.195, 16.122], [7.802, 1.322, 20.426], [0.331, 9.881, 19.112], [5.065, 6.631, 14.437], [2.632, 6.005, 18.514], [0.352, 7.189, 13.255], [5.313, 4.646, 20.914], [5.261, 0.756, 20.926], [4.589, 9.194, 16.26], [8.669, 4.787, 12.22], [6.239, 3.062, 12.558], [8.452, 6.8, 16.427], [5.688, 5.469, 18.636], [9.89, 7.95, 17.288], [8.025, 2.889, 14.021], [6.257, 10.26, 16.771], [6.007, 8.817, 13.141], [6.249, 4.163, 17.269], [0.147, 7.064, 15.033], [1.473, 8.6, 12.653], [3.115, 9.905, 17.172], [0.597, 5.459, 12.75]]}, "structure_after_r2SCAN": {"cell_angstrom": [10.5, 10.5, 30.0], "elements": "Si Si Si O O Si O Si O O O O O Si O Si O Si O O O Si O O Si O O O O O Si Si Si O Si Si O Si O O O O Si O Si O O O O O Si Si O O O Si Si O O O Si O O Si O O O O O O O O Hf O O O Hf O O O O O O O O O O O Hf Hf O O O O Hf O Hf Hf Hf Hf Hf O O O O Hf O Hf O Hf Hf O O O O Hf O O Hf O Hf Hf Hf O O Hf Hf O Hf Hf O O O O Hf O O O O O O O O O O O O Ti U O O O O O O Ti O O O O U U O O O U O Ti O O Ti O", "tags": "1000001001111010101000100000111111001100000110100011111111101111011010001222122122122221111112211121212112121222112111222112211122122121112212211111111111111111111111111111", "positions_angstrom": [[6.266, 7.213, 13.6], [4.351, 6.326, 8.996], [2.448, 8.462, 8.148], [2.838, 4.144, 6.307], [7.627, 9.33, 5.45], [5.653, 1.527, 7.897], [4.905, 0.961, 9.24], [7.677, 0.293, 6.144], [6.146, 0.677, 6.578], [3.242, 5.177, 12.858], [9.22, 7.274, 12.305], [3.976, 6.283, 10.565], [8.813, 1.003, 17.206], [7.079, 5.138, 6.25], [7.727, 9.843, 11.43], [1.261, 4.443, 6.557], [2.318, 4.326, 10.464], [0.442, 7.311, 6.498], [5.107, 9.465, 10.768], [1.574, 8.473, 6.764], [0.241, 3.421, 5.756], [9.214, 2.897, 6.072], [5.162, 3.563, 13.956], [8.537, 1.519, 5.413], [8.112, 7.9, 6.08], [5.745, 7.101, 8.838], [7.882, 7.853, 7.701], [10.353, 6.924, 7.949], [10.351, 3.786, 10.53], [2.522, 5.61, 15.557], [0.075, 7.593, 9.405], [9.156, 10.067, 10.667], [8.168, 6.196, 11.699], [0.46, 6.233, 10.206], [7.291, 6.694, 8.69], [4.309, 4.074, 6.986], [5.788, 0.822, 12.573], [6.17, 9.87, 11.955], [3.362, 9.729, 8.495], [4.557, 2.524, 7.298], [8.149, 4.062, 5.688], [8.451, 0.153, 7.562], [8.473, 1.536, 8.43], [9.456, 8.666, 9.862], [3.987, 10.293, 9.909], [7.405, 5.312, 7.842], [1.435, 8.452, 9.4], [3.285, 7.091, 8.062], [7.002, 2.208, 8.5], [9.685, 7.836, 5.645], [4.263, 1.075, 19.705], [10.207, 4.136, 12.112], [8.03, 6.399, 10.095], [4.794, 3.817, 11.242], [0.23, 2.848, 12.91], [1.108, 1.964, 13.948], [1.515, 10.076, 12.027], [9.052, 0.944, 9.812], [1.734, 0.656, 13.243], [4.376, 4.826, 8.42], [3.58, 4.88, 11.297], [5.032, 2.437, 19.12], [10.474, 10.34, 11.565], [0.919, 4.712, 9.753], [0.984, 4.418, 8.177], [2.704, 10.467, 10.936], [6.722, 2.305, 16.282], [9.368, 2.627, 7.67], [4.493, 3.937, 16.712], [7.318, 6.586, 5.515], [1.026, 5.926, 5.92], [5.529, 4.662, 6.06], [1.902, 9.742, 20.374], [4.172, 6.259, 22.615], [6.659, 1.013, 24.374], [4.172, 9.758, 22.616], [6.865, 2.931, 20.263], [6.701, 6.259, 22.417], [1.454, 6.255, 22.438], [7.484, 8.272, 16.804], [6.658, 4.51, 24.371], [3.86, 1.005, 24.434], [0.405, 6.291, 18.93], [9.099, 8.007, 24.437], [1.414, 4.506, 24.394], [6.659, 8.015, 24.367], [9.428, 2.752, 22.622], [2.254, 8.307, 16.957], [6.908, 9.563, 20.335], [1.393, 6.562, 16.921], [9.975, 5.167, 16.865], [0.25, 4.502, 20.729], [8.073, 4.567, 20.536], [6.701, 9.766, 22.413], [2.711, 6.256, 24.017], [7.621, 7.163, 14.505], [1.847, 6.341, 20.359], [9.496, 4.63, 19.012], [10.546, 1.004, 22.917], [9.62, 0.844, 19.145], [7.952, 9.757, 24.002], [2.845, 8.031, 20.35], [1.456, 9.757, 22.436], [2.915, 1.31, 20.61], [2.562, 2.968, 18.384], [2.71, 2.755, 24.017], [0.38, 8.016, 20.843], [10.543, 4.504, 22.92], [5.654, 7.967, 20.656], [7.952, 6.257, 24.004], [2.71, 9.756, 24.018], [9.428, 9.755, 22.62], [3.516, 10.329, 18.881], [0.361, 1.069, 20.79], [6.703, 2.755, 22.414], [1.486, 2.856, 20.26], [2.273, 2.776, 14.748], [8.126, 7.85, 20.633], [7.951, 2.753, 24.003], [3.859, 8.006, 24.434], [5.29, 4.509, 22.898], [4.01, 4.455, 18.907], [6.806, 6.258, 20.224], [1.456, 2.75, 22.435], [4.174, 2.758, 22.618], [9.629, 8.036, 19.249], [3.111, 2.293, 16.519], [2.806, 4.477, 20.546], [5.289, 8.01, 22.896], [5.291, 1.008, 22.897], [8.309, 6.367, 18.62], [1.415, 8.008, 24.394], [9.098, 4.503, 24.435], [7.453, 0.13, 15.077], [10.544, 8.007, 22.919], [7.727, 3.44, 18.357], [10.398, 2.765, 18.837], [2.044, 0.603, 16.607], [1.415, 1.008, 24.394], [9.101, 1.003, 24.436], [8.464, 9.664, 19.009], [9.429, 6.256, 22.625], [3.858, 4.508, 24.432], [7.286, 2.538, 11.162], [6.009, 10.102, 18.515], [10.444, 1.554, 15.048], [6.656, 6.289, 12.3], [3.889, 5.104, 14.53], [8.586, 2.122, 15.634], [4.547, 0.946, 16.572], [7.408, 4.924, 15.979], [8.0, 1.268, 20.296], [0.495, 9.774, 18.967], [5.066, 6.49, 14.418], [2.788, 5.932, 18.382], [0.352, 7.119, 13.134], [5.476, 4.551, 20.74], [5.438, 0.689, 20.777], [4.825, 9.03, 16.24], [8.645, 4.696, 12.183], [6.239, 2.938, 12.513], [8.646, 6.734, 16.248], [5.834, 5.372, 18.444], [10.052, 7.859, 17.183], [8.095, 2.719, 13.92], [6.423, 10.179, 16.616], [5.98, 8.721, 13.112], [6.39, 4.08, 17.128], [0.043, 7.004, 14.901], [1.489, 8.529, 12.577], [3.231, 9.82, 17.013], [0.582, 5.37, 12.707]]}, "run_times": ["melt and quench of 2 cells with the learned potential PET-MAD, 64 runs (172 atoms): 2,239 to 7,518 s each on 4 vCPUs (AMD EPYC, Intel Xeon).", "r²SCAN relaxation, 127 runs (172 atoms): 419 to 7,161 s each on 16 vCPUs (AMD EPYC, Intel Xeon).", "HSE06 single point, 3 runs (172 atoms): 728 to 854 s each on 16 vCPUs (AMD EPYC)."]}